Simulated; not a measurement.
{"formula": "Y4SnGeN2", "space_group": "P-6m2", "property": "orbital make-up of the electronic states", "method": {"name": "r²SCAN, with Löwdin's projections of the states", "program": "our DFT code", "known_error": "In our tests on 61 crystals, our DFT code and VASP agreed within 0.05 eV on a centre and 1 point on a share nine times in ten, but another choice of orbitals often changes a share by 10 to 60% of itself, and typically moves a centre by 0.1 eV, or by 0.3 for an early metal's d and 0.7 for a metal's p."}, "notes": ["Our DFT code projects the states on free atoms' orbitals, made orthogonal by Löwdin's method, and our own script averages over energy, so counts and shares are approximate.", "A shell's centre is the mean energy of the middle 80% of its filled states, over all its element's atoms, and its marks are the means around their 10% and 90% points. Its count includes its share of the bonds, so a formally empty shell has one too.", "What a shell has below the lowest energy that is counted, as in the 2s bands of N, O and F, is left out, so its count can be short.", "Energies are from the Fermi level, and states are counted down to −12 eV, or −17 for Sn 5s and Ge 4s. A shell may have gaps between its marks, so its centre is a mean and needn't be a level. Weight in a distant band can pull a mark far out, and the centre too.", "Densities of states are of both spins, and are converged to about 5%, except beside narrow peaks and in dips. Those at the Fermi level are averaged over about 0.1 eV, so beside a steep edge they take in its tail.", "The rest of the states lies in shells that aren't named, such as most elements' outer s, or in no orbital, as between the atoms. Most metals' empty p shells aren't projected on, so their neighbours' counts and shares take in part of that weight.", "The d shell of Y is wide enough to take in part of the neighbours' states, so its weight in the filled states and at the Fermi level can be too high.", "These states are calculated without spin–orbit coupling, which would split Sn 5p."], "structure": {"cell": {"a": 3.543, "c": 14.726}, "sites": [["Y", "2g", 0, 0, 0.3501], ["Y", "2h", "1/3", "2/3", 0.1698], ["Sn", "1a", 0, 0, 0], ["Ge", "1d", "1/3", "2/3", 0.5], ["N", "2i", "2/3", "1/3", 0.2582]], "relaxed_in": "r²SCAN", "starting_structure": "a calculated one from the Open Quantum Materials Database"}, "values": {"filled_shells": {"Y 4d": {"electrons_per_atom": 1.8, "centre_eV": -2.66, "lower_mark_eV": -5.6, "upper_mark_eV": -0.4}, "Sn 5s": {"electrons_per_atom": 1.5, "centre_eV": -7.27, "lower_mark_eV": -9.0, "upper_mark_eV": -4.1}, "Sn 5p": {"electrons_per_atom": 2.8, "centre_eV": -2.27, "lower_mark_eV": -5.3, "upper_mark_eV": -1.0}, "Ge 4s": {"electrons_per_atom": 1.5, "centre_eV": -8.25, "lower_mark_eV": -9.4, "upper_mark_eV": -5.9}, "Ge 4p": {"electrons_per_atom": 2.9, "centre_eV": -2.06, "lower_mark_eV": -4.0, "upper_mark_eV": -0.9}, "N 2p": {"electrons_per_atom": 4.1, "centre_eV": -3.74, "lower_mark_eV": -4.5, "upper_mark_eV": -3.0}}, "states_at_the_fermi_level_per_eV_per_atom": 0.27, "mean_states_per_eV_per_atom_in_ranges_from_the_fermi_level": {"−1.5 to 0 eV": 0.27, "−0.3 to 0 eV": 0.3, "0 to 0.3 eV": 0.28, "0 to 1.5 eV": 0.42}, "shares_at_the_fermi_level_percent": {"Y 4d": 75, "Ge 4p": 10, "Sn 5p": 9, "N 2p": 2, "Sn 5s": 1, "the rest": 3}, "states_at_the_fermi_level_per_eV_per_atom_of_its_element": {"Y 4d": 0.4, "Sn 5s": 0.014, "Sn 5p": 0.18, "Ge 4s": 0.008, "Ge 4p": 0.22, "N 2p": 0.02}}, "ground_state": {"method": "r²SCAN", "program": "our DFT code", "energy_above_hull_meV_per_atom": 144, "magnetic_order": "none"}, "notes_on_the_results": {"notes": ["Within 1.5 eV of the Fermi level the density of states, per eV and atom and averaged over about 0.1 eV, is highest (0.56) at +0.85 eV. Within 1.5 eV of the Fermi level it is lowest (0.17) at −1.20 eV."]}, "run_times": {"this_property": ["Our DFT code, r²SCAN single point with density of states (8 atoms, 432 k-points, 2,205-point k-mesh for the density of states): 36 s on 4 vCPUs (AMD EPYC)."]}}